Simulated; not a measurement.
{"formula": "BaPtSb", "space_group": "P6_3/mmc", "property": "Mössbauer parameters", "of": {"nucleus": "121Sb"}, "method": {"name": "r²SCAN+rVV10", "program": "dft", "known_error": "In our tests its isomer shifts missed 16 measured ones by 0.5 mm/s on average, and its quadrupole couplings missed 83 measured ones of various elements, three of them Sb's, by 10% in the median."}, "notes": ["The parameters are for atoms at rest. Velocities are for the γ ray of 37.13 keV. The coupling is eQVzz, for the ground level's tabulated quadrupole moment Q of −543 mb (Stone, IAEA, INDC(NDS)-0833, 2021).", "The isomer shift is against InSb, from the density at the nucleus by a straight line that is fitted to the measured shifts of 16 sites. In our tests that line put InSb itself at +0.47 mm/s, and not at zero. How well it ranks similar crystals hasn't been tested.", "Spin–orbit coupling is left out, which can move the gradients at and beside Pt and Sb. In our tests it moved some heavy elements' by next to nothing, and Bi's in Bi₂Se₃ by over half."], "caution": "Some of these results are doubtful; see the notes after them.", "structure": {"cell": {"a": 4.552, "c": 9.817}, "sites": [["Ba", "2a", 0, 0, 0], ["Pt", "2c", "1/3", "2/3", 0.25], ["Sb", "2d", "1/3", "2/3", 0.75]], "relaxed_in": "r²SCAN+rVV10", "starting_structure": "a calculated one from the Alexandria database"}, "values": {"sites": {"Sb": {"isomer_shift_mm_per_s": 1.49, "quadrupole_coupling_mm_per_s": 6.94, "Vzz_1e21_V_per_m2": -15.8, "asymmetry": 0, "Vzz_axis": "along c"}}}, "ground_state": {"method": "r²SCAN+rVV10", "program": "dft", "energy_above_hull_meV_per_atom": 7, "magnetic_order": "none"}, "notes_on_the_results": {"notes": ["At Sb, a coarser mesh of k-points changes the quadrupole coupling by 0.36 mm/s.", "By Löwdin's projections, Sb's valence shell holds 1.53 s and 3.62 p electrons, of which the p orbital along the axis of Vzz holds 1.33 electrons, and the two across it 1.15 each on average. These counts move charge from anions to cations, so they compare only between sites with like neighbours, and to about 0.03 electron. In our tests an imbalance of under 0.2 electron followed the gradient poorly. In a few test crystals an s electron was worth about −19 mm/s of shift, and a p electron +1.", "The remaining notes are on the crystal's structure and ground state.", "The crystal lies 7 meV per atom above another structure of this formula, one from the Materials Project in space group P-6m2."]}, "run_times": {"this_property": ["r²SCAN+rVV10 single point with electric field gradients (6 atoms, 2,916 k-points): 6 s on 16 vCPUs (AMD EPYC).", "r²SCAN+rVV10 single point with electric field gradients (6 atoms, 1,372 k-points): 48 s on 4 vCPUs (Intel Xeon).", "r²SCAN+rVV10 single point (6 atoms, 605 k-points): 17 s on 4 vCPUs (Intel Xeon).", "Together these used 5.9 vCPU-minutes."]}}